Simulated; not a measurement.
{"subject": "A step of wet etching: the Ge–O bond of Ge(OH)₃–OSi(OH)₃, attacked in water by HF₂⁻, with 3 further water molecules", "context": "The cluster is a free molecule that stands for one site of SiGe's oxide, with no lattice to hold it. The etchant is met in buffered and dilute HF. Clusters and etchants are crossed systematically, so this needn't be a workable etch, and one step's rate isn't a film's etch rate.", "cluster_smiles": "O[Si](O)(O)[O:2][Ge:1]([OH])([OH])[OH]", "etchant_smiles": "[F-:3].F", "numbered_atoms": "1 is the centre, 2 leaves it, and 3 or an atom like it attacks. Protons on N, O, S and halogens are free to move, so the names are of the starting forms.", "total_charge": -1, "method": {"search": "A learned potential (OrbMol-v2), with a correction for the solvent that we fitted to DFT, searched at random for the complexes, intermediates and saddles, with protons passing directly or by way of the other molecules. It kept only paths on which the named etchant breaks the named bond, though a water may bind the centre too, and which leave the cluster's other bonds whole. So an attack by another of the molecules, on another bond or on a capping group may be faster. Most of that search ran on a quicker network that we taught to copy the potential, which then refined the lowest. All structures are closed shells, so no path by way of radicals, or of the solid's own electrons and holes, was searched.", "structures_and_vibrations": "B3LYP-D4 in PySCF, in a C-PCM continuum of water with SMD's radii (but at least 2 Å for metals), then converged the lowest candidates, followed each saddle downhill to both its ends by relaxations in short steps, and gave the vibrations, by differences of its forces. Its basis is def2-SVP on H to F, and def2-TZVP on heavier atoms without the main groups' f functions, with diffuse functions on N, chalcogens and halogens. Every structure, vibration and energy here is from DFT or beyond. ", "energies": "Final energies are single points by PySCF, in the def2-TZVPD basis with density fitting, in SMD's continuum of water at 25 °C, with SMD18's radii for Br and I and at least 2 Å for each metal. Elements past Kr have def2's scalar-relativistic core potentials, and there is no other relativity, no spin–orbit coupling and no counterpoise correction. The second continuum is C-PCM, with 1.2 times the van der Waals radii (1.32 Å for H, and at least 2.4 Å for metals) and no surface tensions. The values in a vacuum are on the same structures. There most ions with two or more negative charges don't bind their last electrons, which only the basis holds in. CCSD(T) is a composite estimate of its basis limit in a vacuum, with ωB97M-V's solvation energy added: Hartree–Fock in quadruple zeta, MP2's correlation extrapolated from triple and quadruple zeta (both by PySCF), and Psi4's DLPNO-CCSD(T) less its local MP2 in triple zeta, with its normal cut-offs, but for a tight one on pairs and looser ones on triples. The bases are jun-cc-pV(n+d)Z for H, B to F and Al to Cl, cc-pwCVnZ for the d block, and aug-cc-pwCVnZ less its highest diffuse shell for the heavier p block, with core potentials from Cu on. The d block's outer cores and the heavier p block's d shells are correlated, and other cores are frozen. On 14 small reactions of ours, the local approximation was 0.014 eV (0.6% of their mean size) from canonical CCSD(T) on average, and at most 0.04 eV (3%), and bound every complex a little too weakly.", "charges_and_bond_orders": "Charges, Wiberg's bond orders (both in intrinsic atomic orbitals) and frontier levels are ωB97M-V's in SMD. Atoms are numbered by their lines in that point's own structure, and angles are in degrees.", "free_energies": "A free energy adds to each method's energy the zero-point and thermal terms of a rigid rotor and harmonic oscillator, with Grimme's free-rotor entropy for soft modes, at 1 mol/L. Each state is the lowest arrangement that was found for it, with no symmetry number or entropy of conformers, so values are for one bond. Changes of conformer and of hydrogen bonds, the moves of protons away from an intermediate's centre or within the reactants' and products' complexes, and a metal's uptake of water are all taken to be fast.", "barriers_and_rates": "The barrier is the largest rise in free energy along the path, from the separate reactants, their complex, or any intermediate that is reached before that rise's top. B3LYP-D4, with estimated thermal terms, judges which minima off the path are so reached. But where such a minimum seemed deep enough to raise the barrier, and its way in lay within about 30 kJ/mol of that top, ωB97M-V at 25 °C settles it for all methods. Every method's barrier is along the path that is lowest by ωB97M-V, which needn't be its own lowest. Rates are Eyring's, with no tunnelling or recrossing. The continuum is that of pure water at 25 °C at every temperature, which is a rough stand-in for a hot or concentrated bath, and its own entropy is counted in the energy. Bringing molecules together costs a gas's entropy here, so a barrier from the separate reactants probably grows too fast with temperature, by roughly 15 kJ/mol in 100 K, and these rates give no reliable activation energy."}, "known_errors": "These calculations missed their check against measurements, in every method. On 31 measured rates of molecules in water, ωB97M-V's barriers are 13 kJ/mol (17%) off on average, which is over a hundredfold in rate. It orders 49 of 53 clearly different pairs of molecules' rates rightly, but its differences are about as far off as the measured ones are large. Against 19 etch rates of Si, Ge and their compounds, each taken as one site's barrier, it's 27 kJ/mol (30%) off, and orders only 16 of 21 clear pairs rightly, so it doesn't predict selectivities. Its 22 activation energies are 30 kJ/mol (51%) too low on average. No molecule tested an oxidation, fluoride's attack on Si, or any bond of Si or Ge but Si–O, and nothing tested HfO₂, ZrO₂, a low-k film or any III–V compound but AlN. In our own tests, three new searches in place of the one, with an earlier and less thorough way of following them up, moved 102 barriers by 4 kJ/mol (6%) on average, 13 of them by over 10, and by at most 26. Converging and vibrating the structures again in a triple-zeta basis on every atom moved 21 smaller cases' barriers by 1.2 kJ/mol (1.4%) on average, and by at most 4. The forces leave out the grid's response. Adding it, on a finer grid, moved 34 structures' free energies by 0.3 kJ/mol on average (0.4% of a typical barrier), and by at most 3.", "separate_reactants": {"about": "The zero of every level is the cluster alone at 1 mol/L, and the etchant together with its waters at 1 mol/L, each in the continuum. The etchant's waters are arranged as in a further search, for forms with fewer hydrogen bonds, whose softer vibrations lower the free energy. ", "cluster": {"centre": "Ge6", "centre's_charge": 1.81, "centre's_neighbours": [{"atoms": "Ge6–O5", "group": "O(Si), which leaves", "length_ang": 1.778, "bond_order": 0.7, "charge": -0.99, "hydrogen_bonds_accepted": 0}, {"atoms": "Ge6–O7", "group": "OH", "length_ang": 1.766, "bond_order": 0.79, "charge": -0.86, "hydrogen_bonds_accepted": 0, "angle_from_the_leaving_atom": 111}, {"atoms": "Ge6–O8", "group": "OH", "length_ang": 1.774, "bond_order": 0.78, "charge": -0.88, "hydrogen_bonds_accepted": 0, "angle_from_the_leaving_atom": 108}, {"atoms": "Ge6–O9", "group": "OH", "length_ang": 1.766, "bond_order": 0.79, "charge": -0.86, "hydrogen_bonds_accepted": 0, "angle_from_the_leaving_atom": 111}], "highest_filled_eV": -11.468, "lowest_empty_eV": 0.37}, "etchant_with_its_waters": {"molecules": "HF₂⁻ + 3 H₂O", "highest_filled_eV": -11.33, "imaginary_modes_counted_as_real_per_cm": ["52i"]}}, "mechanism": "associative: the centre takes a new group, and the bond breaks afterwards", "lowest_path_found": [{"point": "the reactants' complex", "molecules": "GeSiH₆O₇ + 2 F⁻ + H₃O⁺ + 2 H₂O", "free_energy_at_25_C_kJ_per_mol": {"PBE0-D3(BJ)": -1.8, "r²SCAN-D4": -10.1, "LC-ωPBE-D3(BJ)": 11.8, "ωB97M-V in C-PCM": 7.0}, "energy_without_thermal_terms_by_ωB97M-V_kJ_per_mol": -78.3, "centre": "Ge6", "centre's_charge": 1.79, "centre's_neighbours": [{"atoms": "Ge6–O5", "group": "O(Si), which leaves", "length_ang": 1.776, "bond_order": 0.7, "charge": -0.99, "hydrogen_bonds_accepted": 0}, {"atoms": "Ge6–O7", "group": "OH", "length_ang": 1.763, "bond_order": 0.8, "charge": -0.9, "hydrogen_bonds_accepted": 0, "angle_from_the_leaving_atom": 110}, {"atoms": "Ge6–O8", "group": "OH", "length_ang": 1.77, "bond_order": 0.79, "charge": -0.87, "hydrogen_bonds_accepted": 0, "angle_from_the_leaving_atom": 109}, {"atoms": "Ge6–O9", "group": "OH", "length_ang": 1.767, "bond_order": 0.8, "charge": -0.9, "hydrogen_bonds_accepted": 0, "angle_from_the_leaving_atom": 109}]}, {"point": "saddle 1", "what": "Between the two ends of its descents, Ge6–F10 forms.", "unstable_mode_per_cm": "116i", "that_mode_mostly_changes": ["Ge6–F10"], "free_energy_at_25_C_kJ_per_mol": {"ωB97M-V": 21.5, "PBE0-D3(BJ)": 20.9, "r²SCAN-D4": 10.5, "LC-ωPBE-D3(BJ)": 31.3, "ωB97M-V in C-PCM": 12.6}, "energy_without_thermal_terms_by_ωB97M-V_kJ_per_mol": -67.2, "centre": "Ge6", "centre's_charge": 1.77, "centre's_neighbours": [{"atoms": "Ge6–O5", "group": "O(Si), which leaves", "length_ang": 1.761, "bond_order": 0.73, "charge": -0.98, "hydrogen_bonds_accepted": 0}, {"atoms": "Ge6–O7", "group": "OH", "length_ang": 1.774, "bond_order": 0.79, "charge": -0.86, "hydrogen_bonds_accepted": 0, "angle_from_the_leaving_atom": 114}, {"atoms": "Ge6–O8", "group": "OH", "length_ang": 1.79, "bond_order": 0.73, "charge": -0.84, "hydrogen_bonds_accepted": 1, "angle_from_the_leaving_atom": 117}, {"atoms": "Ge6–O9", "group": "OH", "length_ang": 1.803, "bond_order": 0.7, "charge": -0.86, "hydrogen_bonds_accepted": 1, "angle_from_the_leaving_atom": 101}, {"atoms": "Ge6–F10", "group": "F", "length_ang": 2.409, "bond_order": 0.15, "charge": -0.63, "hydrogen_bonds_accepted": 1, "angle_from_the_leaving_atom": 84}]}, {"point": "intermediate 1", "what": "an adduct", "molecules": "GeSiH₆O₇F⁻ + HF + 3 H₂O", "free_energy_at_25_C_kJ_per_mol": {"ωB97M-V": 5.9, "PBE0-D3(BJ)": 8.7, "r²SCAN-D4": -7.9, "LC-ωPBE-D3(BJ)": 17.3, "ωB97M-V in C-PCM": -1.4}, "energy_without_thermal_terms_by_ωB97M-V_kJ_per_mol": -92.3, "centre": "Ge6", "centre's_charge": 1.77, "centre's_neighbours": [{"atoms": "Ge6–O5", "group": "O(Si), which leaves", "length_ang": 1.779, "bond_order": 0.68, "charge": -0.99, "hydrogen_bonds_accepted": 0}, {"atoms": "Ge6–O7", "group": "OH", "length_ang": 1.805, "bond_order": 0.71, "charge": -0.85, "hydrogen_bonds_accepted": 1, "angle_from_the_leaving_atom": 120}, {"atoms": "Ge6–O8", "group": "OH", "length_ang": 1.94, "bond_order": 0.49, "charge": -0.78, "hydrogen_bonds_accepted": 2, "angle_from_the_leaving_atom": 89}, {"atoms": "Ge6–O9", "group": "OH", "length_ang": 1.792, "bond_order": 0.76, "charge": -0.88, "hydrogen_bonds_accepted": 0, "angle_from_the_leaving_atom": 118}, {"atoms": "Ge6–F10", "group": "F", "length_ang": 1.87, "bond_order": 0.47, "charge": -0.62, "hydrogen_bonds_accepted": 1, "angle_from_the_leaving_atom": 90}]}, {"point": "saddle 2", "what": "Between the two ends of its descents, Ge6–O5 breaks and H25 moves from F10 to O5.", "unstable_mode_per_cm": "120i", "that_mode_mostly_changes": ["F10–H25", "O5–H25"], "free_energy_at_25_C_kJ_per_mol": {"ωB97M-V": 27.0, "PBE0-D3(BJ)": 26.2, "r²SCAN-D4": 9.6, "LC-ωPBE-D3(BJ)": 37.9, "ωB97M-V in C-PCM": 18.0}, "energy_without_thermal_terms_by_ωB97M-V_kJ_per_mol": -68.9, "centre": "Ge6", "centre's_charge": 1.77, "centre's_neighbours": [{"atoms": "Ge6–O5", "group": "OH(Si), which leaves", "length_ang": 2.119, "bond_order": 0.33, "charge": -0.91, "hydrogen_bonds_accepted": 0}, {"atoms": "Ge6–O7", "group": "OH", "length_ang": 1.785, "bond_order": 0.77, "charge": -0.88, "hydrogen_bonds_accepted": 0, "angle_from_the_leaving_atom": 89}, {"atoms": "Ge6–O8", "group": "OH", "length_ang": 1.788, "bond_order": 0.76, "charge": -0.88, "hydrogen_bonds_accepted": 0, "angle_from_the_leaving_atom": 86}, {"atoms": "Ge6–O9", "group": "OH", "length_ang": 1.79, "bond_order": 0.73, "charge": -0.86, "hydrogen_bonds_accepted": 1, "angle_from_the_leaving_atom": 90}, {"atoms": "Ge6–F11", "group": "F", "length_ang": 1.826, "bond_order": 0.52, "charge": -0.64, "hydrogen_bonds_accepted": 0, "angle_from_the_leaving_atom": 175}], "other_changing_bonds": [{"atoms": "O5–H25", "length_ang": 1.143, "bond_order": 0.48}, {"atoms": "F10–H25", "length_ang": 1.204, "bond_order": 0.35}]}, {"point": "the products' complex", "molecules": "GeH₃O₃F₂⁻ + SiH₄O₄ + 3 H₂O", "free_energy_at_25_C_kJ_per_mol": {"ωB97M-V": -13.0, "PBE0-D3(BJ)": -9.8, "r²SCAN-D4": -25.9, "LC-ωPBE-D3(BJ)": -1.4, "ωB97M-V in C-PCM": -17.6}, "energy_without_thermal_terms_by_ωB97M-V_kJ_per_mol": -106.2, "centre": "Ge6", "centre's_charge": 1.8, "centre's_neighbours": [{"atoms": "Ge6–O5", "group": "OH(Si), which leaves", "length_ang": 4.983, "bond_order": 0, "charge": -0.95, "hydrogen_bonds_accepted": 0}, {"atoms": "Ge6–O7", "group": "OH", "length_ang": 1.796, "bond_order": 0.74, "charge": -0.88, "hydrogen_bonds_accepted": 0}, {"atoms": "Ge6–O8", "group": "OH", "length_ang": 1.789, "bond_order": 0.73, "charge": -0.85, "hydrogen_bonds_accepted": 1}, {"atoms": "Ge6–O9", "group": "OH", "length_ang": 1.812, "bond_order": 0.68, "charge": -0.84, "hydrogen_bonds_accepted": 1}, {"atoms": "Ge6–F10", "group": "F", "length_ang": 1.886, "bond_order": 0.45, "charge": -0.62, "hydrogen_bonds_accepted": 1}, {"atoms": "Ge6–F11", "group": "F", "length_ang": 1.845, "bond_order": 0.49, "charge": -0.65, "hydrogen_bonds_accepted": 0}]}], "barrier": {"at_25_C_kJ_per_mol": {"ωB97M-V": 30.4, "PBE0-D3(BJ)": 28.0, "r²SCAN-D4": 28.0, "LC-ωPBE-D3(BJ)": 37.9, "ωB97M-V in C-PCM": 28.5}, "range_over_the_methods_kJ_per_mol": 9.9, "that_range_as_percent_of_ωB97M-V's_barrier": 33, "by_ωB97M-V_it_runs": "from intermediate 3, a side well that is reached more easily than that top, to saddle 2", "its_parts_by_ωB97M-V_kJ_per_mol": {"energy_in_a_vacuum": 47.5, "the_continuum": -15.1, "zero_point_energy": -5.7, "thermal_enthalpy": -3.2, "minus_T_times_entropy": 6.9}, "the_same_rise_by_the_structures'_B3LYP-D4_kJ_per_mol": 28.3}, "rates": [{"celsius": 25, "barrier_by_ωB97M-V_kJ_per_mol": 30.4, "log10_of_the_rate_per_second_with_1_mol_per_L_of_etchant": {"ωB97M-V": 7.5, "PBE0-D3(BJ)": 7.9, "r²SCAN-D4": 7.9, "LC-ωPBE-D3(BJ)": 6.2, "ωB97M-V in C-PCM": 7.8}, "log10_of_the_dilute_rate_constant_from_the_separate_reactants_by_ωB97M-V_L_per_mol_s": 8.1}, {"celsius": 80, "barrier_by_ωB97M-V_kJ_per_mol": 42.1, "log10_of_the_rate_per_second_with_1_mol_per_L_of_etchant": {"ωB97M-V": 6.6, "PBE0-D3(BJ)": 6.8, "r²SCAN-D4": 8.6, "LC-ωPBE-D3(BJ)": 5.0, "ωB97M-V in C-PCM": 8.0}}], "another_path": {"mechanism": "associative: the centre takes a new group, and the bond breaks afterwards", "points": ["the reactants' complex", "saddle 1", "intermediate 1", {"point": "saddle 3", "what": "Between the two ends of its descents, H25 moves from F10 to O5.", "unstable_mode_per_cm": "18, which isn't imaginary", "that_mode_mostly_changes": ["O5–Ge6"], "free_energy_at_25_C_kJ_per_mol": {"ωB97M-V": 32.2, "PBE0-D3(BJ)": 29.5, "r²SCAN-D4": 16.2, "LC-ωPBE-D3(BJ)": 42.0, "ωB97M-V in C-PCM": 21.5}, "energy_without_thermal_terms_by_ωB97M-V_kJ_per_mol": -65.5, "centre": "Ge6", "centre's_charge": 1.79, "centre's_neighbours": [{"atoms": "Ge6–O5", "group": "OH(Si), which leaves", "length_ang": 2.426, "bond_order": 0.18, "charge": -0.91, "hydrogen_bonds_accepted": 0}, {"atoms": "Ge6–O7", "group": "OH", "length_ang": 1.775, "bond_order": 0.77, "charge": -0.84, "hydrogen_bonds_accepted": 1, "angle_from_the_leaving_atom": 86}, {"atoms": "Ge6–O8", "group": "OH", "length_ang": 1.762, "bond_order": 0.82, "charge": -0.88, "hydrogen_bonds_accepted": 0, "angle_from_the_leaving_atom": 85}, {"atoms": "Ge6–O9", "group": "OH", "length_ang": 1.786, "bond_order": 0.74, "charge": -0.84, "hydrogen_bonds_accepted": 1, "angle_from_the_leaving_atom": 80}, {"atoms": "Ge6–F11", "group": "F", "length_ang": 1.785, "bond_order": 0.58, "charge": -0.61, "hydrogen_bonds_accepted": 0, "angle_from_the_leaving_atom": 175}], "other_changing_bonds": [{"atoms": "O5–H25", "length_ang": 1.033, "bond_order": 0.63}, {"atoms": "F10–H25", "length_ang": 1.423, "bond_order": 0.2}]}, {"point": "intermediate 2", "what": "an adduct", "molecules": "GeSiH₇O₇F + F⁻ + 3 H₂O", "free_energy_at_25_C_kJ_per_mol": {"ωB97M-V": 20.0, "PBE0-D3(BJ)": 19.6, "r²SCAN-D4": 5.3, "LC-ωPBE-D3(BJ)": 30.5, "ωB97M-V in C-PCM": 10.3}, "energy_without_thermal_terms_by_ωB97M-V_kJ_per_mol": -74.0, "centre": "Ge6", "centre's_charge": 1.8, "centre's_neighbours": [{"atoms": "Ge6–O5", "group": "OH(Si), which leaves", "length_ang": 2.484, "bond_order": 0.15, "charge": -0.9, "hydrogen_bonds_accepted": 0}, {"atoms": "Ge6–O7", "group": "OH", "length_ang": 1.767, "bond_order": 0.8, "charge": -0.87, "hydrogen_bonds_accepted": 0, "angle_from_the_leaving_atom": 83}, {"atoms": "Ge6–O8", "group": "OH", "length_ang": 1.774, "bond_order": 0.76, "charge": -0.86, "hydrogen_bonds_accepted": 1, "angle_from_the_leaving_atom": 83}, {"atoms": "Ge6–O9", "group": "OH", "length_ang": 1.769, "bond_order": 0.8, "charge": -0.88, "hydrogen_bonds_accepted": 0, "angle_from_the_leaving_atom": 81}, {"atoms": "Ge6–F11", "group": "F", "length_ang": 1.787, "bond_order": 0.57, "charge": -0.61, "hydrogen_bonds_accepted": 0, "angle_from_the_leaving_atom": 176}]}, {"point": "saddle 4", "what": "Between the two ends of its descents, Ge6–O5 breaks.", "unstable_mode_per_cm": "42i", "that_mode_mostly_changes": ["O5–Ge6"], "free_energy_at_25_C_kJ_per_mol": {"ωB97M-V": 23.9, "PBE0-D3(BJ)": 24.7, "r²SCAN-D4": 11.5, "LC-ωPBE-D3(BJ)": 34.1, "ωB97M-V in C-PCM": 21.7}, "energy_without_thermal_terms_by_ωB97M-V_kJ_per_mol": -67.3, "centre": "Ge6", "centre's_charge": 1.82, "centre's_neighbours": [{"atoms": "Ge6–O5", "group": "OH(Si), which leaves", "length_ang": 2.711, "bond_order": 0.09, "charge": -0.91, "hydrogen_bonds_accepted": 0}, {"atoms": "Ge6–O7", "group": "OH", "length_ang": 1.788, "bond_order": 0.72, "charge": -0.82, "hydrogen_bonds_accepted": 2, "angle_from_the_leaving_atom": 82}, {"atoms": "Ge6–O8", "group": "OH", "length_ang": 1.767, "bond_order": 0.8, "charge": -0.86, "hydrogen_bonds_accepted": 0, "angle_from_the_leaving_atom": 72}, {"atoms": "Ge6–O9", "group": "OH", "length_ang": 1.745, "bond_order": 0.85, "charge": -0.88, "hydrogen_bonds_accepted": 0, "angle_from_the_leaving_atom": 82}, {"atoms": "Ge6–F10", "group": "F", "length_ang": 1.774, "bond_order": 0.6, "charge": -0.59, "hydrogen_bonds_accepted": 0, "angle_from_the_leaving_atom": 170}]}, "the products' complex"], "barrier_at_25_C_kJ_per_mol": {"ωB97M-V": 35.6, "PBE0-D3(BJ)": 31.3, "r²SCAN-D4": 34.6, "LC-ωPBE-D3(BJ)": 42.0, "ωB97M-V in C-PCM": 32.2}}, "other_minima": [{"point": "intermediate 3", "what": "an adduct", "molecules": "GeSiH₇O₇F + F⁻ + 3 H₂O", "free_energy_at_25_C_kJ_per_mol": {"ωB97M-V": -3.4, "PBE0-D3(BJ)": -1.7, "r²SCAN-D4": -18.4, "LC-ωPBE-D3(BJ)": 6.4, "ωB97M-V in C-PCM": -10.5}, "energy_without_thermal_terms_by_ωB97M-V_kJ_per_mol": -101.4, "centre": "Ge6", "centre's_charge": 1.78, "centre's_neighbours": [{"atoms": "Ge6–O5", "group": "O(Si), which leaves", "length_ang": 1.78, "bond_order": 0.69, "charge": -0.99, "hydrogen_bonds_accepted": 0}, {"atoms": "Ge6–O7", "group": "OH₂", "length_ang": 1.974, "bond_order": 0.43, "charge": -0.72, "hydrogen_bonds_accepted": 0, "angle_from_the_leaving_atom": 93}, {"atoms": "Ge6–O8", "group": "OH", "length_ang": 1.789, "bond_order": 0.75, "charge": -0.88, "hydrogen_bonds_accepted": 0, "angle_from_the_leaving_atom": 120}, {"atoms": "Ge6–O9", "group": "OH", "length_ang": 1.786, "bond_order": 0.76, "charge": -0.87, "hydrogen_bonds_accepted": 0, "angle_from_the_leaving_atom": 115}, {"atoms": "Ge6–F10", "group": "F", "length_ang": 1.879, "bond_order": 0.46, "charge": -0.61, "hydrogen_bonds_accepted": 1, "angle_from_the_leaving_atom": 92}]}], "ways_into_side_wells": [{"from": "intermediate 1", "to": "intermediate 3", "point": "saddle 5", "what": "Between the two ends of its descents, H22 moves from O13 to O9.", "unstable_mode_per_cm": "417i", "that_mode_mostly_changes": ["O13–H22", "O9–H22"], "free_energy_at_25_C_kJ_per_mol": {"ωB97M-V": 18.7, "PBE0-D3(BJ)": 14.6, "r²SCAN-D4": -1.6, "LC-ωPBE-D3(BJ)": 23.3, "ωB97M-V in C-PCM": 13.5}, "energy_without_thermal_terms_by_ωB97M-V_kJ_per_mol": -66.3, "centre": "Ge6", "centre's_charge": 1.78, "centre's_neighbours": [{"atoms": "Ge6–O5", "group": "O(Si), which leaves", "length_ang": 1.781, "bond_order": 0.69, "charge": -0.99, "hydrogen_bonds_accepted": 0}, {"atoms": "Ge6–O7", "group": "OH", "length_ang": 1.791, "bond_order": 0.75, "charge": -0.88, "hydrogen_bonds_accepted": 0, "angle_from_the_leaving_atom": 116}, {"atoms": "Ge6–O8", "group": "OH", "length_ang": 1.789, "bond_order": 0.75, "charge": -0.88, "hydrogen_bonds_accepted": 0, "angle_from_the_leaving_atom": 119}, {"atoms": "Ge6–O9", "group": "OH₂", "length_ang": 1.961, "bond_order": 0.46, "charge": -0.75, "hydrogen_bonds_accepted": 0, "angle_from_the_leaving_atom": 92}, {"atoms": "Ge6–F11", "group": "F", "length_ang": 1.872, "bond_order": 0.46, "charge": -0.61, "hydrogen_bonds_accepted": 1, "angle_from_the_leaving_atom": 93}], "other_changing_bonds": [{"atoms": "O9–H22", "length_ang": 1.154, "bond_order": 0.48}, {"atoms": "O13–H22", "length_ang": 1.271, "bond_order": 0.37}]}], "net_reaction": {"about": "That bond's reaction with the neutral reagent, between separate molecules in the continuum with no explicit water, each at 1 mol/L but for water, which is pure. Against eight measured equilibria, ωB97M-V's net reactions are 28 kJ/mol (109%) too favourable for the four in which HF replaces a borate's OH, and 6 (47%) off on average for the rest. Against the NBS tables (Wagman et al., J. Phys. Chem. Ref. Data 11, Suppl. 2, 1982), ωB97M-V in SMD hydrates a lone HF 14 kJ/mol (43%) too weakly, and a water 4 kJ/mol (16%) too strongly, which by itself makes the side with HF too high.", "smiles": "F + O[Si](O)(O)[O][Ge]([OH])([OH])[OH] >> O[Si](O)(O)O + [OH][Ge]([OH])([OH])[F]", "free_energy_at_25_C_kJ_per_mol": {"ωB97M-V": -26.5, "PBE0-D3(BJ)": -24.8, "r²SCAN-D4": -28.9, "LC-ωPBE-D3(BJ)": -25.0, "CCSD(T)": -22.8, "ωB97M-V in C-PCM": -19.1}, "energy_without_thermal_terms_by_ωB97M-V_kJ_per_mol": -12.9}, "starts_in_the_search": 10060, "doubts": ["Some of these results are doubtful; see the notes after them."], "series": ["Ge(OH)₃ bound to a bridge or a halogen, in which what changes is the group that leaves", "M(OH)₃–OSi(OH)₃, in which what changes is the element M", "Ge(OH)₃–OSi(OH)₃ with each etchant"], "structures_ang": {"the separate cluster": ["O -1.145 -2.128 1.413", "Si -1.057 -1.070 0.176", "O -1.790 -1.889 -1.027", "O -1.764 0.378 0.505", "O 0.479 -0.674 -0.190", "Ge 1.446 0.813 -0.302", "O 2.186 0.956 -1.899", "O 0.400 2.188 0.100", "O 2.875 0.705 0.730", "H -0.761 -1.883 2.269", "H -1.854 -1.479 -1.903", "H -2.700 0.430 0.749", "H 1.532 1.091 -2.604", "H -0.502 1.864 0.307", "H 2.654 0.698 1.676"], "the reactants' complex": ["O 0.121 -1.402 1.101", "Si -0.436 -1.639 -0.421", "O -0.470 -3.267 -0.573", "O 0.554 -1.037 -1.568", "O -1.936 -1.013 -0.567", "Ge -2.830 0.521 -0.613", "O -2.237 1.537 -1.926", "O -4.515 0.210 -1.058", "O -2.786 1.267 0.989", "F 0.359 1.531 -1.829", "F -0.404 0.944 1.981", "O 3.428 0.995 0.741", "O 2.840 -1.532 1.520", "O 1.107 2.100 0.427", "H -0.085 -0.512 1.518", "H -0.600 -3.645 -1.455", "H 0.524 -0.052 -1.729", "H -1.238 1.589 -1.923", "H -5.029 -0.173 -0.328", "H -1.886 1.172 1.413", "H 3.906 0.959 -0.101", "H 3.267 0.045 0.994", "H 0.465 1.631 1.097", "H 3.205 -2.219 0.941", "H 1.864 -1.563 1.371", "H 2.028 1.673 0.541", "H 0.783 1.879 -0.542"], "saddle 1": ["O 2.224 -1.052 -1.753", "Si 0.681 -0.761 -1.345", "O -0.192 -1.940 -2.069", "O 0.257 0.732 -1.874", "O 0.507 -0.843 0.285", "Ge -0.620 -0.438 1.575", "O -0.028 -0.842 3.199", "O -1.589 1.051 1.358", "O -1.880 -1.703 1.324", "F 0.932 1.351 2.018", "F 3.199 1.232 1.661", "O 4.088 0.601 -0.790", "O -2.785 -1.616 -1.303", "O -2.378 1.178 -1.275", "H 2.928 -0.435 -1.411", "H -1.166 -1.917 -1.876", "H -0.684 1.002 -1.740", "H 0.614 -0.163 3.471", "H -1.006 1.813 1.529", "H -2.583 -1.664 1.991", "H 2.143 1.282 1.815", "H 3.772 0.869 0.104", "H 4.123 1.424 -1.301", "H -2.591 -1.723 -0.343", "H -2.836 -0.643 -1.413", "H -2.899 1.954 -1.533", "H -2.234 1.250 -0.302"], "intermediate 1": ["O -0.073 -1.629 -1.409", "Si -0.545 -0.077 -1.722", "O -2.114 0.000 -2.167", "O 0.358 0.451 -2.973", "O -0.327 0.855 -0.412", "Ge 0.312 0.864 1.248", "O 1.527 -0.373 1.751", "O -1.187 -0.238 1.797", "O -0.260 2.145 2.363", "F 1.743 1.935 0.697", "F -1.261 -2.443 0.898", "O 2.657 -1.527 -0.562", "O -3.481 0.245 0.202", "O 2.758 1.006 -1.752", "H -0.494 -2.065 -0.636", "H -2.730 0.104 -1.397", "H 1.276 0.706 -2.694", "H 1.086 -1.124 2.180", "H -1.323 -0.246 2.758", "H 0.348 2.901 2.338", "H -1.230 -1.485 1.340", "H 2.397 -1.153 0.308", "H 1.789 -1.739 -0.965", "H -2.732 0.164 0.835", "H -3.828 1.140 0.340", "H 2.888 0.092 -1.407", "H 2.446 1.489 -0.959"], "saddle 2": ["O -1.195 -1.910 0.727", "Si -0.628 -0.686 1.664", "O -1.681 0.532 1.879", "O -0.363 -1.259 3.170", "O 0.749 -0.158 0.941", "Ge 1.943 -0.900 -0.645", "O 1.430 -2.556 -0.215", "O 3.304 -0.044 0.137", "O 0.927 -0.007 -1.817", "F 1.674 1.942 1.410", "F 3.074 -1.573 -1.911", "O 0.362 2.507 -0.933", "O -1.679 -0.782 -1.694", "O -2.275 1.632 -0.519", "H -1.478 -1.644 -0.187", "H -1.976 1.013 1.062", "H 0.324 -1.928 3.300", "H 0.528 -2.569 0.161", "H 2.994 0.678 0.717", "H 0.732 0.919 -1.503", "H 0.815 2.463 -0.062", "H -2.045 -1.219 -2.477", "H -0.587 2.351 -0.739", "H -0.732 -0.572 -1.901", "H 1.151 0.873 1.227", "H -3.115 2.076 -0.710", "H -2.252 0.821 -1.081"], "the products' complex": ["O 1.218 -1.947 -0.414", "Si 0.042 -1.833 -1.539", "O -1.364 -1.297 -0.900", "O -0.257 -3.329 -2.151", "O 0.466 -0.878 -2.788", "Ge 0.859 1.323 1.665", "O 0.992 2.408 3.091", "O 0.307 1.966 0.090", "O 1.266 -0.436 1.821", "F -0.911 0.958 2.206", "F 2.607 1.649 1.172", "O -2.142 1.338 -0.910", "O 1.672 1.431 -2.170", "O -2.076 -1.410 1.646", "H 1.246 -1.338 0.369", "H -1.592 -1.458 0.060", "H 0.438 -3.760 -2.669", "H 1.883 2.792 3.120", "H -0.641 1.770 -0.126", "H 0.576 -0.904 2.319", "H -1.692 -0.548 1.925", "H 1.203 1.682 -1.330", "H -1.937 0.376 -0.986", "H 0.917 -0.010 -2.591", "H 1.469 2.143 -2.796", "H -1.644 -2.074 2.205", "H -2.908 1.383 -0.317"], "saddle 3": ["O -0.440 -1.658 1.033", "Si -0.869 -0.094 1.372", "O -2.356 0.233 0.814", "O -0.873 0.235 2.960", "O 0.294 0.749 0.576", "Ge 1.235 0.357 -1.625", "O 0.805 -1.348 -1.385", "O 2.733 0.963 -0.922", "O -0.063 1.513 -2.037", "F 2.348 1.593 1.600", "F 1.823 0.146 -3.297", "O 1.581 0.713 3.945", "O -1.478 -2.337 -2.621", "O -2.569 0.088 -1.849", "H -1.072 -2.376 1.185", "H -2.500 0.145 -0.172", "H 0.006 0.391 3.409", "H 0.443 -1.553 -0.489", "H 2.674 1.209 0.041", "H -0.320 1.999 -1.235", "H 1.980 1.097 3.119", "H -1.384 -2.432 -3.581", "H 1.589 1.433 4.594", "H -0.597 -2.033 -2.305", "H 1.099 1.141 1.091", "H -2.299 -0.812 -2.151", "H -1.790 0.639 -2.069"], "intermediate 2": ["O -0.288 -1.012 2.348", "Si -1.271 -0.802 1.067", "O -1.626 -2.260 0.376", "O -2.602 -0.011 1.554", "O -0.551 -0.035 -0.183", "Ge 0.977 -0.737 -2.011", "O 0.097 -2.262 -1.867", "O 2.234 -0.418 -0.799", "O 0.257 0.675 -2.798", "F -0.518 2.378 -0.844", "F 1.986 -1.276 -3.384", "O 2.100 -1.920 1.508", "O 1.974 2.129 0.051", "O -2.723 2.517 0.624", "H 0.608 -1.390 2.128", "H -1.650 -3.058 0.924", "H -2.706 0.936 1.255", "H -0.538 -2.295 -1.118", "H 2.158 0.513 -0.440", "H -0.061 1.361 -2.160", "H 2.075 -2.859 1.269", "H 1.049 2.334 -0.237", "H 2.187 -1.438 0.649", "H 1.959 2.197 1.018", "H -0.603 0.960 -0.320", "H -1.907 2.593 0.066", "H -2.615 3.178 1.325"], "saddle 4": ["O 3.004 0.343 -1.822", "Si 1.571 0.667 -1.096", "O 1.600 2.220 -0.579", "O 0.473 0.344 -2.252", "O 1.270 -0.231 0.245", "Ge -0.428 0.493 2.231", "O -0.196 2.112 1.509", "O 0.991 -0.241 2.986", "O -1.534 -0.513 1.331", "F -1.339 0.837 3.713", "F -1.825 -0.153 -1.206", "O 0.785 -2.800 -0.111", "O -2.125 2.466 -0.631", "O -1.527 -2.740 -1.533", "H 3.817 0.585 -1.354", "H 0.998 2.385 0.180", "H -0.449 0.154 -1.912", "H -0.080 2.802 2.184", "H 1.636 -0.439 2.282", "H -1.587 -0.342 0.343", "H -1.384 -2.922 -2.474", "H 1.084 -1.211 0.120", "H -0.062 -2.850 -0.628", "H -1.499 2.504 0.116", "H -2.085 1.522 -0.903", "H -1.699 -1.764 -1.477", "H 0.591 -3.227 0.738"], "intermediate 3": ["O 0.658 -2.598 1.561", "Si 0.739 -1.501 0.360", "O 0.637 -2.353 -1.036", "O 2.153 -0.682 0.463", "O -0.518 -0.458 0.449", "Ge -0.820 1.231 0.922", "O -0.163 1.927 -0.805", "O 0.485 2.199 1.670", "O -2.417 1.875 0.448", "F -1.468 0.720 2.609", "F 2.137 1.177 -1.347", "O -0.594 -1.592 3.739", "O -1.289 0.752 -2.891", "O 1.131 -0.533 -3.040", "H 0.209 -2.296 2.395", "H 0.819 -1.829 -1.853", "H 2.260 0.057 -0.199", "H -0.680 1.541 -1.577", "H 0.474 2.080 2.633", "H -3.067 1.700 1.147", "H 0.818 1.679 -1.005", "H -0.961 -0.754 3.379", "H -1.368 -2.112 4.004", "H -1.971 0.122 -2.612", "H -0.490 0.203 -3.079", "H 1.625 0.148 -2.504", "H 1.662 -0.703 -3.832"], "saddle 5": ["O 2.219 0.262 1.726", "Si 0.683 -0.212 1.552", "O 0.545 -1.663 0.749", "O 0.100 -0.369 3.069", "O -0.149 0.846 0.645", "Ge -1.457 0.921 -0.563", "O -2.421 2.430 -0.582", "O -1.689 -0.456 -1.680", "O -0.274 1.778 -1.872", "F 3.365 1.256 -0.249", "F -2.697 0.118 0.587", "O -2.518 -1.060 3.000", "O 1.897 0.743 -2.184", "O 1.336 -1.892 -1.896", "H 2.700 0.669 0.920", "H 0.854 -2.455 1.214", "H -0.844 -0.665 3.141", "H -3.178 2.346 0.019", "H -1.182 -0.330 -2.498", "H -0.150 2.726 -1.705", "H -2.654 -2.015 2.899", "H 0.768 1.301 -2.008", "H -2.680 -0.683 2.106", "H 2.513 0.967 -1.393", "H 1.736 -0.237 -2.132", "H 1.051 -1.873 -0.953", "H 2.125 -2.454 -1.910"]}, "notes_on_the_results": {"doubts": ["For saddle 3: the surface is so flat that the vibrations don't confirm it as a saddle."]}, "run_times": ["search by a learned potential (OrbMol-v2) plus a model of solvation (27 atoms): 481 s on 32 vCPUs (AMD EPYC).", "convergence of saddles, with the descents to their ends, by B3LYP-D4 in C-PCM water, in PySCF, 5 runs (27 atoms): 444 to 962 s each on 16 vCPUs (AMD EPYC, Intel Xeon).", "relaxation of the lowest candidates by B3LYP-D4 in C-PCM water, in PySCF, 6 runs (27 atoms): 75 to 679 s each on 16 vCPUs (AMD EPYC, Intel Xeon).", "vibrations by B3LYP-D4 in C-PCM water, in PySCF, 10 runs (27 atoms): 589 to 1,030 s each on 32 vCPUs (AMD EPYC, Intel Xeon).", "def2-TZVPD single points in PySCF, in four functionals in SMD water, and in ωB97M-V also in C-PCM and a vacuum, 11 runs (27 atoms): 639 to 1,193 s each on 8 vCPUs (AMD EPYC, Intel Xeon).", "search by a learned potential (OrbMol-v2) plus a model of solvation, 3 runs (12 to 15 atoms): 124 to 333 s each on 16 vCPUs (AMD EPYC).", "relaxation of the lowest candidates by B3LYP-D4 in C-PCM water, in PySCF (15 atoms): 271 s on 8 vCPUs (AMD EPYC).", "vibrations by B3LYP-D4 in C-PCM water, in PySCF (15 atoms): 193 s on 16 vCPUs (AMD EPYC).", "relaxation of the lowest candidates by B3LYP-D4 in C-PCM water, in PySCF, 7 runs (2 to 12 atoms): 12 to 130 s each on 4 vCPUs (AMD EPYC, Intel Xeon).", "vibrations by B3LYP-D4 in C-PCM water, in PySCF, 6 runs (2 to 12 atoms): 7 to 189 s each on 4 vCPUs (AMD EPYC, Intel Xeon).", "def2-TZVPD single points in PySCF, in four functionals in SMD water, and in ωB97M-V also in C-PCM and a vacuum, 6 runs (2 to 15 atoms): 11 to 352 s each on 4 vCPUs (AMD EPYC, Intel Xeon).", "search by a learned potential (OrbMol-v2) plus a model of solvation, 3 runs (2 to 9 atoms): 11 to 208 s each on 4 vCPUs (AMD EPYC)."]}